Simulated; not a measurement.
{"material": "amorphous SiO₂/largely crystalline HfO₂ with an oxide layer of 50% Al and 50% Ca", "family": "dipole layers between amorphous silica and largely crystalline hafnia", "design": {"dopant": "Ca", "codopant": "Al", "share": 50}, "added_cations_1e14_per_cm2": {"Al": 3.63, "Ca": 3.63}, "method": "Learned potentials made this structure. NEP89 quenched the two films, and PET-MAD relaxed them, and then, with every mass set to 25 u, melted the middle of the stack at 5000 K, held it at 3200 K for 4.5 ps, cooled it to 1400 K in 9 ps and then to 100 K, and relaxed it. r²SCAN at 500 eV (PAW, Γ point, dipole correction) then relaxed it for up to 12 steps, towards 0.12 eV/Å. Atoms tagged 0 stayed where the potentials put them, and those tagged 2 moved as one body. The undoped stacks' and crystalline oxides' values were calculated beforehand in the DFT code, with the same PAW files. A threshold shift is the vacuum step of a blank, which is the same stack with a layer of HfO₂, less this stack's.", "check_against_measurements": "This method missed its check: for six elements, differences between mean shifts were 0.32 V off, where 0.25 was allowed and predicting no change gives 0.44. That supports a large change's direction, and not its size. The other quantities are unchecked. Measured with Al alone, in other stacks: +40 mV for each 10¹⁴/cm² (Suarez-Segovia et al., IEEE Electron Device Letters), and +0.12 V for 0.56 nm of its oxide (Zheng et al., IEEE Transactions on Electron Devices, 2022). No measured shift was compared for Ca.", "limits": "There is no silicon channel, gate metal or fixed charge, and the layer was put at the interface by hand. The potentials have no explicit long-range electrostatics. PET-MAD's energies favour large dipoles more than r²SCAN's do, so it probably exaggerates differences between layers. The slab's free faces can set its gap. The melt's height is fixed by an assumed volume for each oxide, which the added thickness mostly repeats.", "note": "This is one small glass. Its step scatters from glass to glass by 0.6 to 1.2 V, depending on the layer, so only the mean of many is a prediction. A state's shares are as the DFT code divides it among the atoms, and another division would give other shares.", "zero_of_the_shifts": "The blank only adds HfO₂ to HfO₂, which should shift nothing, yet its vacuum step lies 0.26 ± 0.05 V from that of the stack with no layer, for an unknown cause. So the zero of these shifts is unsure by about that much, and those from the blank were mostly more negative than the measured ones.", "threshold_shift_of_all_cells_V": {"mean": -0.407, "standard_error": 0.08, "cells": 128, "mean_from_the_stack_with_no_layer": -0.143}, "r2SCAN": {"vacuum_step_hafnia_less_silica_eV": -0.299, "slab_gap_eV": 4.442, "highest_filled_state_shares": {"Si": 0.0, "O": 0.95, "Hf": 0.04, "Al": 0.0, "Ca": 0.0}, "lowest_empty_state_shares": {"Si": 0.27, "O": 0.67, "Hf": 0.03, "Al": 0.01, "Ca": 0.03}, "threshold_shift_V": -0.949, "largest_force_left_eV_per_angstrom": 0.068, "dopants": {"Al": {"effective_coordination_number": 4.25, "oxygen_bond_angstrom": 1.805, "share_of_its_oxygens_on_Si": 0.4, "share_of_its_oxygens_on_Hf": 0.73}, "Ca": {"effective_coordination_number": 4.66, "oxygen_bond_angstrom": 2.313, "share_of_its_oxygens_on_Si": 0.62, "share_of_its_oxygens_on_Hf": 0.5}}, "Si_O_Si_bridges": 41, "oxygens_on_one_Si": 14, "O_O_bonds": 0}, "structure_from_the_learned_potentials": {"cell_angstrom": [10.5, 10.5, 28.0], "elements": "Si O O O O O O Si O Si O O Si O Si Si O O O O O O O Si O Si Si Si O Si O O Si O Si O O O Si Si O O O O O O Si Si O O O O O O Si Si O O O O O Si Si O O O O Si O Si O Si Hf O O Hf O O Hf Hf Hf O O Hf O O Hf O O O O O O Hf Hf O O Hf O O O O O O O O Hf O O Hf O O Hf Hf O O Hf O O O O O O Hf O Hf O O O Hf O O O Hf Hf Hf Hf O O O O O Hf Hf O O Al O O Ca Al O Ca Al O Ca O Al O O Ca O", "tags": "111010101010111010011001010101100011111010010110000111001101001101000001211112221112221121212212111211121112221221221211222121111212212121212222111111111111111111", "positions_angstrom": [[8.27, 3.879, 11.611], [1.918, 6.217, 10.767], [0.211, 3.913, 14.914], [4.388, 4.452, 5.943], [10.18, 9.804, 12.034], [7.135, 4.186, 5.876], [2.33, 5.753, 13.383], [8.097, 5.47, 6.251], [6.326, 1.131, 9.744], [2.338, 1.19, 5.687], [1.238, 10.48, 14.06], [5.652, 2.505, 7.32], [5.524, 7.598, 9.501], [6.894, 6.721, 9.737], [9.038, 6.574, 13.179], [0.326, 8.301, 8.312], [8.123, 9.846, 10.498], [5.387, 7.601, 7.92], [7.51, 8.94, 6.854], [4.144, 1.154, 12.377], [4.889, 6.79, 14.613], [2.685, 3.723, 7.655], [7.8, 0.941, 7.444], [0.565, 2.741, 10.901], [9.202, 10.196, 5.298], [6.603, 10.245, 10.697], [0.176, 9.542, 5.63], [2.406, 5.145, 11.863], [9.549, 5.746, 5.55], [0.222, 0.544, 12.987], [8.921, 7.602, 11.924], [5.148, 8.707, 5.659], [6.307, 1.23, 8.092], [0.181, 9.492, 7.244], [2.639, 7.63, 10.343], [4.408, 8.749, 16.641], [9.843, 8.349, 9.584], [7.797, 6.783, 14.18], [7.299, 5.326, 8.984], [5.132, 10.328, 5.915], [8.903, 5.094, 12.476], [1.743, 5.409, 5.715], [5.978, 4.854, 8.157], [1.43, 3.9, 11.594], [0.517, 6.892, 7.522], [3.401, 1.938, 9.482], [4.17, 8.239, 15.08], [0.481, 6.482, 5.948], [0.49, 7.967, 5.162], [2.345, 2.781, 5.23], [3.814, 0.568, 5.37], [5.649, 9.097, 10.094], [1.831, 8.358, 9.076], [9.491, 2.952, 11.108], [2.765, 4.144, 6.085], [6.256, 7.944, 6.59], [7.542, 4.299, 10.198], [5.856, 1.368, 14.391], [8.501, 5.274, 7.827], [7.104, 3.076, 12.396], [6.557, 0.323, 5.252], [7.849, 10.387, 6.183], [5.159, 0.35, 13.338], [2.772, 8.668, 11.509], [1.267, 0.123, 5.058], [0.904, 2.535, 9.325], [5.297, 0.058, 7.541], [2.272, 2.344, 8.4], [1.971, 1.234, 7.271], [5.749, 4.013, 6.766], [7.004, 6.656, 5.971], [9.306, 8.888, 11.038], [9.948, 2.228, 22.507], [4.688, 0.291, 18.744], [6.952, 3.983, 19.24], [8.31, 7.622, 17.568], [9.866, 0.549, 18.956], [3.551, 3.977, 22.934], [2.108, 7.476, 21.412], [4.699, 5.725, 22.5], [0.434, 5.663, 18.877], [7.159, 9.368, 17.27], [7.187, 0.386, 19.328], [9.947, 5.728, 22.516], [5.948, 5.726, 20.915], [5.99, 0.475, 22.881], [0.645, 2.308, 18.716], [9.754, 3.992, 18.632], [8.799, 7.479, 22.942], [1.816, 9.161, 17.325], [8.802, 0.484, 22.942], [1.813, 0.548, 19.235], [8.8, 3.976, 22.937], [4.697, 9.223, 22.506], [0.521, 9.291, 18.808], [0.698, 9.221, 20.93], [7.083, 1.973, 17.368], [8.41, 0.436, 17.63], [6.268, 4.556, 16.997], [0.742, 3.979, 22.88], [3.071, 4.532, 15.452], [3.823, 5.45, 17.869], [9.594, 1.44, 13.743], [3.226, 9.224, 21.118], [7.161, 7.439, 19.274], [2.648, 7.625, 15.338], [1.211, 5.499, 15.072], [8.478, 2.229, 21.118], [0.742, 0.478, 22.88], [7.364, 7.478, 21.409], [9.638, 9.219, 17.07], [3.55, 7.476, 22.933], [9.949, 9.227, 22.517], [5.704, 5.791, 18.623], [8.477, 9.23, 21.131], [3.222, 5.726, 21.117], [6.622, 5.804, 15.416], [0.705, 2.227, 20.925], [1.759, 4.058, 19.301], [9.822, 7.41, 18.901], [0.696, 5.731, 20.928], [3.229, 2.225, 21.124], [5.991, 3.983, 22.881], [5.752, 2.026, 18.855], [3.551, 0.474, 22.937], [5.744, 9.14, 18.717], [4.31, 2.75, 17.804], [3.95, 4.63, 12.113], [1.281, 6.062, 17.063], [7.365, 0.479, 21.414], [1.821, 7.435, 19.282], [8.476, 5.729, 21.127], [5.99, 7.472, 22.876], [8.117, 3.778, 17.358], [7.362, 3.979, 21.408], [2.98, 7.408, 17.585], [4.697, 2.226, 22.513], [8.61, 5.772, 16.772], [5.951, 2.232, 20.93], [4.522, 7.566, 18.975], [0.741, 7.478, 22.89], [5.951, 9.222, 20.923], [2.113, 3.976, 21.408], [2.114, 0.475, 21.41], [4.548, 9.5, 14.111], [10.371, 6.796, 14.112], [6.618, 2.913, 14.113], [0.968, 1.414, 11.764], [9.551, 2.047, 16.768], [2.76, 0.205, 10.932], [9.599, 2.605, 15.035], [6.323, 6.991, 17.019], [3.101, 0.642, 17.255], [3.147, 3.893, 17.17], [5.605, 4.364, 14.306], [0.691, 8.813, 15.256], [7.978, 3.432, 15.161], [4.023, 5.135, 13.991], [1.837, 2.604, 17.177], [4.13, 6.999, 9.985], [4.921, 2.838, 11.032], [6.336, 10.39, 12.266]]}, "structure_after_r2SCAN": {"cell_angstrom": [10.5, 10.5, 28.0], "elements": "Si O O O O O O Si O Si O O Si O Si Si O O O O O O O Si O Si Si Si O Si O O Si O Si O O O Si Si O O O O O O Si Si O O O O O O Si Si O O O O O Si Si O O O O Si O Si O Si Hf O O Hf O O Hf Hf Hf O O Hf O O Hf O O O O O O Hf Hf O O Hf O O O O O O O O Hf O O Hf O O Hf Hf O O Hf O O O O O O Hf O Hf O O O Hf O O O Hf Hf Hf Hf O O O O O Hf Hf O O Al O O Ca Al O Ca Al O Ca O Al O O Ca O", "tags": "111010101010111010011001010101100011111010010110000111001101001101000001211112221112221121212212111211121112221221221211222121111212212121212222111111111111111111", "positions_angstrom": [[8.126, 3.759, 11.49], [1.885, 6.149, 10.376], [-0.059, 3.92, 14.456], [4.388, 4.452, 5.943], [10.216, 9.645, 12.174], [7.135, 4.186, 5.876], [2.15, 5.772, 12.999], [8.097, 5.47, 6.251], [6.343, 1.156, 9.728], [2.338, 1.19, 5.687], [1.246, 10.686, 14.039], [5.652, 2.505, 7.32], [5.575, 7.614, 9.499], [6.909, 6.688, 9.727], [8.795, 6.563, 12.93], [0.326, 8.301, 8.312], [8.268, 10.055, 10.507], [5.387, 7.601, 7.92], [7.51, 8.94, 6.854], [4.124, 1.058, 12.1], [4.612, 6.701, 14.196], [2.685, 3.723, 7.655], [7.8, 0.941, 7.444], [0.411, 2.676, 10.758], [9.202, 10.196, 5.298], [6.701, 10.299, 10.674], [0.176, 9.542, 5.63], [2.243, 5.09, 11.53], [9.549, 5.746, 5.55], [0.187, 0.57, 12.922], [8.689, 7.625, 11.712], [5.148, 8.707, 5.659], [6.307, 1.23, 8.092], [0.181, 9.492, 7.244], [2.601, 7.617, 10.246], [4.101, 8.692, 16.222], [9.885, 8.395, 9.594], [7.57, 6.833, 13.921], [7.292, 5.306, 8.964], [5.132, 10.328, 5.915], [8.668, 5.066, 12.267], [1.743, 5.409, 5.715], [5.978, 4.854, 8.157], [1.161, 3.923, 11.397], [0.517, 6.892, 7.522], [3.374, 1.909, 9.46], [3.904, 8.146, 14.678], [0.481, 6.482, 5.948], [0.49, 7.967, 5.162], [2.345, 2.781, 5.23], [3.814, 0.568, 5.37], [5.835, 9.108, 10.032], [1.87, 8.427, 8.981], [9.337, 2.829, 10.974], [2.765, 4.144, 6.085], [6.256, 7.944, 6.59], [7.419, 4.18, 10.087], [5.609, 1.3, 14.26], [8.501, 5.274, 7.827], [6.966, 2.921, 12.231], [6.557, 0.323, 5.252], [7.849, 10.387, 6.183], [5.058, 0.271, 13.142], [2.543, 8.579, 11.481], [1.267, 0.123, 5.058], [0.835, 2.482, 9.21], [5.297, 0.058, 7.541], [2.272, 2.344, 8.4], [1.971, 1.234, 7.271], [5.749, 4.013, 6.766], [7.004, 6.656, 5.971], [9.308, 8.93, 11.028], [9.552, 2.207, 21.981], [4.299, 0.262, 18.105], [6.581, 3.957, 18.774], [7.96, 7.618, 17.059], [9.458, 0.488, 18.501], [3.154, 3.956, 22.408], [1.712, 7.455, 20.886], [4.303, 5.704, 21.974], [0.013, 5.656, 18.38], [6.811, 9.347, 16.717], [6.782, 0.324, 18.8], [9.55, 5.706, 21.99], [5.552, 5.705, 20.389], [5.594, 0.454, 22.355], [0.246, 2.241, 18.199], [9.39, 3.965, 18.29], [8.403, 7.458, 22.416], [1.479, 9.124, 16.836], [8.406, 0.463, 22.416], [1.424, 0.532, 18.692], [8.404, 3.955, 22.411], [4.301, 9.202, 21.98], [0.155, 9.274, 18.293], [0.302, 9.2, 20.404], [6.729, 1.964, 16.893], [8.03, 0.405, 17.153], [5.926, 4.525, 16.562], [0.345, 3.958, 22.354], [2.776, 4.481, 15.097], [3.475, 5.464, 17.434], [9.434, 1.368, 13.548], [2.83, 9.203, 20.592], [6.801, 7.44, 18.755], [2.372, 7.569, 14.907], [0.991, 5.466, 14.656], [8.081, 2.208, 20.592], [0.346, 0.456, 22.354], [6.967, 7.457, 20.883], [9.306, 9.214, 16.56], [3.154, 7.454, 22.407], [9.553, 9.206, 21.992], [5.341, 5.777, 18.16], [8.081, 9.209, 20.605], [2.826, 5.705, 20.591], [6.334, 5.739, 15.013], [0.309, 2.206, 20.399], [1.464, 4.058, 18.681], [9.449, 7.414, 18.403], [0.3, 5.709, 20.403], [2.833, 2.204, 20.598], [5.595, 3.961, 22.355], [5.338, 1.974, 18.338], [3.155, 0.453, 22.411], [5.364, 9.117, 18.152], [3.896, 2.792, 17.409], [3.743, 4.516, 11.797], [0.951, 6.02, 16.61], [6.968, 0.458, 20.888], [1.43, 7.418, 18.789], [8.079, 5.708, 20.602], [5.594, 7.451, 22.35], [7.769, 3.761, 17.022], [6.965, 3.958, 20.883], [2.642, 7.383, 17.16], [4.301, 2.205, 21.987], [8.286, 5.718, 16.408], [5.555, 2.211, 20.404], [4.164, 7.554, 18.534], [0.344, 7.457, 22.364], [5.555, 9.201, 20.398], [1.716, 3.954, 20.882], [1.718, 0.454, 20.884], [4.383, 9.398, 13.751], [10.161, 6.795, 13.771], [6.358, 2.832, 13.912], [0.855, 1.348, 11.605], [9.251, 2.074, 16.45], [2.659, 0.113, 10.787], [9.371, 2.628, 14.744], [5.977, 6.97, 16.538], [2.686, 0.644, 16.587], [2.65, 3.903, 16.914], [5.338, 4.269, 13.921], [0.433, 8.796, 14.803], [7.74, 3.44, 14.832], [3.763, 5.056, 13.672], [1.423, 2.554, 16.654], [4.164, 7.112, 10.034], [4.899, 2.821, 10.875], [6.378, 10.369, 12.233]]}, "run_times": ["melt and quench of 2 cells with the learned potential PET-MAD, 64 runs (162 atoms): 1,917 to 4,628 s each on 4 vCPUs (AMD EPYC, Intel Xeon).", "r²SCAN relaxation, 128 runs (162 atoms): 103 to 1,247 s each on 16 vCPUs (AMD EPYC, Intel Xeon).", "HSE06 single point, 4 runs (162 atoms): 404 to 486 s each on 16 vCPUs (AMD EPYC)."]}